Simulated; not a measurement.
{"molecule": "AsO(OH)2", "what": "The cross section and rate for the ionisation of dihydroxooxoarsenic by electrons, with its polarisability, in the gas", "formula": "H2AsO3", "ligands": {"OH": "hydroxo"}, "about": "Each species is calculated as one molecule in vacuum, in its lowest form found. Molecules are chosen to fill series, and some have never been made.", "series": ["The ions of MO(OH)2, in the gas", "The ions of As(O)X2, in the gas", "The ions of AsO(OH)ₙ, in the gas"], "method": {"structure": "The lowest form found of the neutral, a doublet, from starts that the learned potential OrbMol-v2 proposed. It was relaxed in ωB97X-D3(BJ), in PySCF.", "cross_section": "The binary-encounter-Bethe (BEB) model of Kim and Rudd (Phys. Rev. A 50, 3954), a formula with no fitted constant, on the binding and kinetic energies of Hartree–Fock orbitals from PySCF 2.15.1. Those are in def2-TZVP. The level with the largest share (94%) of the orbital that ωB97X-D3(BJ)'s ion lacks is moved to ωB97M-V's vertical ionisation energy, as is any that lies above that, and the others keep Hartree–Fock's energies, which are often too deep. The rates depend strongly on those levels, so they're rougher than the peak. It's the total over all the ions that a collision gives, but leaves out excitation followed by autoionisation. Orbitals of like energies are listed together. Atoms beyond Ne have that basis uncontracted, and SBKJC core potentials, after Huo and Kim (Chem. Phys. Lett. 319, 576). Ionisation from those cores is left out.", "on_G₀W₀'s_levels": "The same sum, on ωB97X-D3(BJ)'s orbitals in that basis, with their binding energies from PySCF's G₀W₀ (density-fitted, by analytic continuation), and with no level moved. Each estimates a band of the photoelectron spectrum, without spin–orbit coupling, though beyond about 20 eV a real band often breaks up into satellites. Levels that DFT puts deeper than 40 eV only keep DFT's energies, and are marked so. A level's make-up is Löwdin's, in the free atoms' orbitals. Each spin has levels of its own, which only roughly stand for the ion's multiplets.", "dipole_and_polarisability": "ωB97M-V without its VV10 term, in PySCF, with all electrons in x2c-TZVPPall and diffuse functions. The polarisability is the electronic part alone, from the dipole in small static fields."}, "checks_against_measurements": ["On 13 measured peak cross sections of main-group molecules (etchants, CO2 and halides of Si, Ga, Ge and Sn), BEB on Hartree–Fock's levels is off by a mean of 1.54 Å² (20.6%), and it misses the limits that were set beforehand (20% in values, 50% in their differences, and 85% of those with the right sign). Its mean signed error is -9.8%, and its largest is 3.71 Å². Its differences between related molecules are 38% off, and 10 of the 11 that are clearly not zero have the right sign. On those 13, BEB on G₀W₀'s levels is off by 22.7%, and misses the limits too. On 7 more (alcohols, oxides of nitrogen and C2H2), which are too few to judge, the two are off by 12.5% and 20.6%, or 16.1% and 19.5% with a rough value for SiMe4.", "The rates, and the cross sections away from the peak, aren't checked.", "On 240 measured photoelectron bands up to 20 eV, of 50 small closed-shell molecules with no metal (matched in order), G₀W₀ is off by a mean of 0.24 eV (1.6%) and at most 1.0 eV, which passes the limit of 3% that was set beforehand. On 58 measured first bands of closed shells, many with heavy atoms, G₀W₀ is off by a mean of 0.15 eV (1.3%) and at most 0.5 eV, which passes the limit of 3% that was set beforehand. Radicals' aren't checked.", "On 16 measured polarisabilities (of hydrides, halides, three metallocenes and OsO4), ωB97M-V is off by a mean of 0.31 Å³ (3.6%), which passes the limit of 6% that was set beforehand, as do its trends. It had no case like this one, so this counts as unchecked."], "doubts": ["Some of these results are doubtful; see the notes after them."], "vertical_ionisation_energy_eV": {"ωB97M-V": 10.4, "PBE0-D3(BJ)": 10.36, "r²SCAN-D4": 10.25, "B2GP-PLYP-D3(BJ)": 10.59, "CCSD(T)": 10.3}, "Hartree–Fock_orbitals_[binding_eV,kinetic_eV,electrons]": [[11.1, 39.4, 1, "moved to the ionisation energy"], [11.2, 36.9, 1], [13.8, 61.9, 1], [14.5, 62.0, 2], [14.9, 62.4, 1], [15.3, 58.3, 3], [16.0, 59.4, 1], [16.2, 51.3, 1], [16.7, 53.0, 1], [17.5, 57.2, 1], [17.9, 54.4, 1], [18.8, 56.7, 1], [19.7, 48.9, 2], [22.1, 41.3, 1], [22.9, 39.5, 1], [34.3, 70.4, 1], [36.9, 74.5, 3], [38.1, 65.3, 2], [560.6, 794.5, 6]], "BEB_cross_section_Å²": {"12 eV": 0.12, "15 eV": 0.461, "20 eV": 1.7, "30 eV": 4.08, "50 eV": 6.4, "70 eV": 7.21, "100 eV": 7.39, "200 eV": 6.32, "500 eV": 3.93, "1000 eV": 2.44}, "its_peak": {"eV": 92, "Å²": 7.41}, "BEB_rate_coefficient_for_Maxwellian_electrons_m³_per_s": {"kT = 2 eV": {"value": 8e-17, "with_the_methods'_highest_and_lowest_ionisation_energies": [7.5e-17, 8.4e-17]}, "kT = 3 eV": {"value": 7.9e-16, "with_the_methods'_highest_and_lowest_ionisation_energies": [7.6e-16, 8.1e-16]}, "kT = 5 eV": {"value": 6.3e-15, "with_the_methods'_highest_and_lowest_ionisation_energies": [6.2e-15, 6.4e-15]}, "kT = 10 eV": {"value": 4e-14, "with_the_methods'_highest_and_lowest_ionisation_energies": [3.9e-14, 4e-14]}}, "on_G₀W₀'s_levels": {"G₀W₀_levels_[binding_eV,kinetic_eV,electrons,make-up]": [[10.5, 49.4, 1, "53% O 2p, 22% As 4p"], [11.3, 54.2, 1, "84% O 2p"], [11.5, 61.2, 1, "96% O 2p"], [11.9, 62.6, 1, "96% O 2p"], [12.2, 63.4, 1, "97% O 2p"], [12.9, 61.6, 1, "98% O 2p"], [13.2, 62.1, 1, "99% O 2p"], [13.6, 57.6, 1, "83% O 2p"], [13.9, 54.6, 1, "79% O 2p"], [14.4, 57.9, 2, "83% O 2p"], [14.6, 50.2, 1, "79% O 2p"], [14.9, 48.1, 1, "75% O 2p, 21% As 4p"], [16.1, 55.8, 1, "69% O 2p"], [16.4, 54.9, 1, "68% O 2p"], [18.5, 49.8, 2, "71% O 2p"], [20.6, 41.4, 2, "50% O 2p, 29% As 4s"], [29.0, 70.8, 1, "74% O 2s"], [30.0, 73.8, 1, "76% O 2s"], [31.8, 74.1, 2, "75% O 2s"], [32.8, 63.5, 2, "66% O 2s"], [523.8, 793.9, 6, "100% O 1s", "DFT's"]], "BEB_cross_section_Å²": {"12 eV": 0.108, "15 eV": 0.784, "20 eV": 2.49, "30 eV": 5.19, "50 eV": 7.79, "70 eV": 8.61, "100 eV": 8.72, "200 eV": 7.35, "500 eV": 4.52, "1000 eV": 2.79}, "its_peak": {"eV": 88, "Å²": 8.77}, "BEB_rate_coefficient_for_Maxwellian_electrons_m³_per_s": {"kT = 2 eV": 1.1e-16, "kT = 3 eV": 1.1e-15, "kT = 5 eV": 8.7e-15, "kT = 10 eV": 5.1e-14}, "agreement": "Its first level, at 10.51 eV, is 1% above ωB97M-V's vertical ionisation energy. Its peak is 18% above that on Hartree–Fock's levels, and its rate at kT = 3 eV is 44% above theirs."}, "in_ωB97M-V": {"dipole_moment_D": 2.68, "mean_polarisability_Å³": 6.68}, "atoms_in_ωB97X-D3(BJ)_Å": "As 0.000 0.000 0.000; O -1.223 -1.092 -0.022; O -0.243 1.192 1.290; H -0.756 0.800 2.009; O -0.022 1.143 -1.336; H -0.211 2.028 -0.998", "notes_on_the_results": {"doubts": ["In ωB97M-V, AsO(OH)2⁺ at the neutral's structure is a mixture of spins (⟨S²⟩ is 0.32, against 0.00 for a pure singlet), and no energy is corrected for that."]}, "run_times": ["ωB97X-D3(BJ) relaxations of a neutral species, with its vibrations, and its single points in four functionals and with spin–orbit coupling, and its ions at that structure, its Hartree–Fock orbitals and its dipole in small fields, in PySCF (6 atoms): 600 s on 4 vCPUs (AMD EPYC).", "ωB97X-D3(BJ) single points of a neutral and its cation, with the neutral's Hartree–Fock orbitals and G0W0 levels, in PySCF (6 atoms): 63 s on 4 vCPUs (AMD EPYC)."]}